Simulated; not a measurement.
{"guest": "B", "face": "Pt(111)", "about": "B in place of Pt, from the face inwards. That bears on whether it gathers at the face of a growing film of Pt, or is buried in it.", "method": "Plane-wave PAW DFT in VASP 6.6.1, with its usual datasets at 450 eV. rev-vdW-DF2 made the structures, from the proposals of the learned potential PET-MAD. RPBE, BEEF-vdW and r²SCAN+rVV10 are single points on those, with all lengths scaled to each one's own lattice. The face is an ideal one, in a small cell with no other defect, and energies are electronic unless they say otherwise. The slab is Pt42, 11.4 Å thick with its lowest 14 atoms held, in a cell of 0.47 nm² by 24.9 Å. Its k-mesh is 3×3 for structures and 5×5 for energies, which are extrapolated from a Gaussian smearing of 0.2 eV, and have a dipole correction. The slab's runs have no spin, and each state was tested for a magnet from one start in rev-vdW-DF2. Against rev-vdW-DF2's, lengths are +1.0% in RPBE, +1.1% in BEEF-vdW, -0.4% in r²SCAN+rVV10. The guest is counted from BH3 less 3/2 H2, in the gas, and the atom that it replaces from solid Pt.", "search": "One Pt atom was replaced in each of 3 of its planes. At each site, PET-MAD relaxed 32 starts up to 1.5 Å off the site, and DFT the lowest one or two that stayed within 2.4 Å of it and left the other atoms on theirs. Any structure in which whole planes of the film had slid was set aside, even if lower, since these values are for the unfaulted film. The guest may be lower between the atoms, on top of the face, or where a neighbour has filled the site, none of which is sought here, and nor is any barrier.", "known_errors": ["Our check against measurements, mostly quoted ones, had only lone atoms in pure metals, with no halogen and only two on a lattice site. It added the interstitials' zero-point energies. For the deepest H's energy against the enthalpy of solution in the bulk, in 14 cases (H), rev-vdW-DF2 was off by a mean 0.11 eV (24% of their mean size), and by 21% in the changes between them, which met our mark. The first figure is 42% in RPBE, 52% in BEEF-vdW and 23% in r²SCAN+rVV10. For the face's state against the deepest, beside the enthalpy of segregation, in 15 cases (C, S, Si and H), rev-vdW-DF2 was off by a mean 0.29 eV (23% of their mean size), and by 56% in the changes between them, which missed our mark. The first figure is 25% in RPBE, 25% in BEEF-vdW and 30% in r²SCAN+rVV10. Those on a lattice site were off by 0.70 eV (50%) and 0.75 eV (79%), against measurements that we had marked beforehand as weak.", "In random samples, the differences between a case's states and tops moved by a mean 0.01 eV (1% of their mean size) and at most 0.10 eV, in 174 cases, with two more k-points each way in rev-vdW-DF2. Lone atoms' formation energies then moved by a mean 0.01 eV (1% of their mean size) and at most 0.14 eV, in 171 cases. The Bader charges' grid wasn't tested.", "Our DFT code, a second code with its own datasets, differed on the energies between states and tops by a mean 0.02 eV (1% of their mean size) and at most 0.14 eV, in 122 cases, and in r²SCAN+rVV10 by a mean 0.02 eV (1% of their mean size) and at most 0.15 eV, in 122 cases. It didn't repeat the formation energies.", "On lattice sites, a larger slab moved those differences in rev-vdW-DF2 by a mean 0.11 eV (13% of their mean size) and at most 0.53 eV, in 18 cases, and the formation energies by a mean 0.09 eV (5% of their mean size) and at most 0.59 eV, in 20 cases.", "Between the atoms, a larger slab moved those differences in rev-vdW-DF2 by a mean 0.08 eV (4% of their mean size) and at most 0.37 eV, in 9 cases, and the formation energies by a mean 0.05 eV (4% of their mean size) and at most 0.20 eV, in 9 cases.", "With three times the starts, on the same potential, 1 of 119 states and 1 of 15 tops were new or over 0.05 eV lower."], "sites": [{"site_under_the_outermost_atoms_Å": 0.0, "the_guest_lies": "beside or over the vacancy, rather than in it", "formation_energy_eV": {"rev-vdW-DF2": -1.02, "RPBE": -0.97, "BEEF-vdW": -1.02, "r²SCAN+rVV10": -1.04, "range": "0.07 eV, 7% of their mean size", "signs": "agree"}, "energy_over_that_at_4.6_Å_eV": {"rev-vdW-DF2": -0.12, "RPBE": 0.03, "BEEF-vdW": -0.12, "r²SCAN+rVV10": 0.02, "range": "0.15 eV, of values near zero", "signs": "too near zero to tell"}, "in_rev-vdW-DF2": {"move_off_the_site_Å": 1.84, "height_over_the_clean_face's_outermost_atoms_Å": -0.89, "nearest_neighbours_Å": {"Pt": [2.03, 2.04, 2.1, 2.1, 2.19]}, "bader_charge_e": 0.67, "largest_move_of_a_film_atom_Å": 0.24, "it_and_its_neighbours_Å": "B 0.00 0.00 -0.89; Pt 0.51 -1.64 0.20; Pt -1.71 0.30 0.19; Pt -0.52 1.54 -2.22; Pt 1.60 -0.30 -2.22; Pt -1.09 -1.27 -2.30"}}, {"site_under_the_outermost_atoms_Å": 2.3, "the_guest_lies": "beside or over the vacancy, rather than in it", "formation_energy_eV": {"rev-vdW-DF2": -1.45, "RPBE": -1.55, "BEEF-vdW": -1.42, "r²SCAN+rVV10": -1.66, "range": "0.24 eV, 16% of their mean size", "signs": "agree"}, "energy_over_that_at_4.6_Å_eV": {"rev-vdW-DF2": -0.56, "RPBE": -0.56, "BEEF-vdW": -0.53, "r²SCAN+rVV10": -0.6, "range": "0.07 eV, 12% of their mean size", "signs": "agree"}, "in_rev-vdW-DF2": {"move_off_the_site_Å": 1.96, "height_over_the_clean_face's_outermost_atoms_Å": -1.09, "nearest_neighbours_Å": {"Pt": [2.05, 2.05, 2.07, 2.08, 2.09]}, "bader_charge_e": 0.74, "largest_move_of_a_film_atom_Å": 0.18, "it_and_its_neighbours_Å": "B 0.00 0.00 -1.09; Pt -1.63 0.38 0.08; Pt 1.08 1.30 0.07; Pt 1.61 -0.34 -2.35; Pt -1.08 -1.26 -2.35; Pt 0.56 -1.58 0.15"}}, {"site_under_the_outermost_atoms_Å": 4.6, "the_guest_lies": "beside or over the vacancy, rather than in it", "formation_energy_eV": {"rev-vdW-DF2": -0.9, "RPBE": -1.0, "BEEF-vdW": -0.9, "r²SCAN+rVV10": -1.06, "range": "0.16 eV, 17% of their mean size", "signs": "agree"}, "in_rev-vdW-DF2": {"move_off_the_site_Å": 1.76, "height_over_the_clean_face's_outermost_atoms_Å": -3.54, "nearest_neighbours_Å": {"Pt": [2.04, 2.04, 2.06, 2.06, 2.17]}, "bader_charge_e": 0.71, "largest_move_of_a_film_atom_Å": 0.18, "it_and_its_neighbours_Å": "B 0.00 0.00 -3.54; Pt -1.58 0.38 -2.30; Pt 0.58 -1.51 -2.30; Pt -0.43 1.67 -4.66; Pt 1.73 -0.23 -4.65; Pt 1.16 1.34 -2.29"}}], "run_times": ["rev-vdW-DF2 single points on a crystal at several volumes in VASP (1 atoms): 353 s on 16 vCPUs (Intel Xeon).", "RPBE single points on a crystal at several volumes in VASP (1 atoms): 21 s on 16 vCPUs (AMD EPYC).", "BEEF-vdW single points on a crystal at several volumes in VASP (1 atoms): 467 s on 16 vCPUs (AMD EPYC).", "r²SCAN+rVV10 single points on a crystal at several volumes in VASP (1 atoms): 132 s on 16 vCPUs (AMD EPYC).", "a search with the learned potential PET-MAD, 4 runs (42 atoms): 36 to 97 s each on 16 vCPUs (AMD EPYC, Intel Xeon).", "rev-vdW-DF2 relaxation of a slab in VASP, with the learned potential PET-MAD choosing the steps, 8 runs (42 atoms): 302 to 551 s each on 16 vCPUs (AMD EPYC, Intel Xeon).", "rev-vdW-DF2 single point on a slab in VASP, with Bader's charges by critic2, 4 runs (42 atoms): 383 to 414 s each on 16 vCPUs (AMD EPYC, Intel Xeon).", "RPBE, BEEF-vdW and r²SCAN+rVV10 single points on a slab in VASP, 4 runs (42 atoms): 2,103 to 2,593 s each on 16 vCPUs (AMD EPYC, Intel Xeon).", "rev-vdW-DF2 test for spin in VASP, 4 runs (42 atoms): 726 to 1,283 s each on 16 vCPUs (AMD EPYC, Intel Xeon).", "rev-vdW-DF2 relaxation of a molecule, and its single points in four functionals, in VASP, 2 runs (2 to 4 atoms): 132 to 462 s each on 16 vCPUs (AMD EPYC)."]}